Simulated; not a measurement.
{"formula": "ZnTiO3", "space_group": "R-3", "property": "large polarons", "method": {"name": "r²SCAN, by Fröhlich's model and Feynman's solution of it, from the band masses, the Born charges and the vibrations at Γ", "program": "dft", "known_error": "In our tests on six simple semiconductors and halides, the electrons' coupling lay within 20% of the value that follows from measurements in five (listed by Devreese, arXiv:cond-mat/0004497) and was half of it in CuCl (whose measured phonon we took from memory), and holes, edges of d or f bands and compounds of Pb, Bi or Po weren't tested."}, "notes": ["Masses are in electron masses, at the polar phonons' energy from each band edge, and α is the Fröhlich coupling. The model leaves out short-range forces, which can trap a carrier whatever its α.", "Here k is in the reciprocal vectors of the cell that is given.", "The remaining notes are on the crystal's structure and ground state.", "In a wide-gap oxide of Ti, V, Nb, Ta, Mo or W, the gap in r²SCAN is typically 0 to 15% below the measured edge of absorption, by our tests."], "caution": "The crystal's structure or ground state is in some doubt; see the notes after the results.", "structure": {"cell": {"a": 5.071, "c": 13.872}, "sites": [["Zn", "6c", 0, 0, 0.1393], ["Ti", "6c", 0, 0, 0.3541], ["O", "18f", 0.0164, 0.3702, 0.9209]], "relaxed_in": "r²SCAN", "starting_structure": "a calculated one from the Materials Project"}, "values": {"electron_frohlich_coupling": 4.08, "electron_polaron_binding_meV": 334, "electron_polaron_mass_m_e": 12, "hole_frohlich_coupling": 2.53, "hole_polaron_binding_meV": 204, "hole_polaron_mass_m_e": 3.2, "mean_longitudinal_polar_phonon_meV": 78}, "ground_state": {"method": "r²SCAN", "program": "dft", "energy_above_hull_meV_per_atom": 9, "magnetic_order": "none"}, "notes_on_the_results": {"notes": ["ε∞ is 5.32 and ε₀ is 24.5, and 1/ε∞ − 1/ε₀, as a mean over directions, is 0.147. The longitudinal polar modes that screen most lie between 43 and 95 meV.", "Electrons, at a point near k = (0.09, 0.39, 0.33): the conductivity mass is 4.0, and α uses ⟨√m⟩² = 4.2. Summed over the polar modes, α is 4.08, and with a mean phonon of 77 meV the length √(ħ/2mω) is 3.4 Å. The polaron is bound by 334 meV, and its mass is 12. With the band's anisotropy, the coupling adds to the polaron's mass, to first order, as α = 4.76 would in a round band. By direction and band, the masses run from about 1.9 to 10 or more, so one mass stands for them only roughly. So heavy a carrier, with so short a length, may really be a small polaron, which this model doesn't describe.", "Holes, at a point near k = (0.52, −0.42, 0.21): the conductivity mass is 1.8, and α uses ⟨√m⟩² = 1.6. Summed over the polar modes, α is 2.53, and with a mean phonon of 78 meV the length √(ħ/2mω) is 5.5 Å. The polaron is bound by 204 meV, and its mass is 3.2. So heavy a carrier, with so short a length, may really be a small polaron, which this model doesn't describe. Another valley at a point near k = (0.14, 0.07, 0.38), 0.06 eV further from the gap, is left out.", "Each band within 0.12 eV of an edge is calculated out to 0.4 Å⁻¹ from it, and interpolated smoothly between the calculated directions. The conductivity mass is from the carriers' mean squared speed in those bands, by Boltzmann's weights. Their kT is set to two fifths of the phonons' energy, so that a parabolic band's current would be carried at that energy.", "For the coupling and the range of masses, a band is taken as a parabola in each direction, which understates α and the polaron's mass where it flattens further out. Where it doesn't reach the phonons' energy, the parabola is fitted where it comes nearest to that, and is rough. In the coupling, a split-off band counts by its Boltzmann factor at 300 K, or is left out if it's over 0.04 eV away and flat in some direction. A polaron's mass is the conductivity mass times the factor that Feynman's whole solution gives for the ellipsoid that best fits its band.", "The remaining notes are on the crystal's structure and ground state.", "Only estimates put some other structures of this formula higher, so one may still be lower. They rest partly on a stored DFT result in the DFT code's r²SCAN, and partly on structures that a learned potential relaxed, and DFT didn't."]}, "run_times": {"this_property": ["r²SCAN DFPT Γ-point phonons, permittivity and Born charges with their ground state (10 atoms, 98 k-points, 128-point k-mesh for the field's response in a reduced basis): 3.2 min on 16 vCPUs (Intel Xeon).", "r²SCAN single point with band energies, 2 runs (10 atoms, 98 k-points, bands at 393 k-points): 9 to 12 s each on 16 vCPUs (Intel Xeon).", "r²SCAN single point with band energies, 3 runs (10 atoms, 98 k-points, bands at 15 k-points): 3 to 8 s each on 4 vCPUs, summing to 17 s.", "Together these used 58 vCPU-minutes."]}}